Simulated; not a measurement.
{"film": "amorphous In–Y oxide (In:Y = 5:1)", "defect": "one added H", "series": "Added H atoms in amorphous In–Y oxide (In:Y = 5:1), from site to site", "method": "Plane-wave PAW DFT in our DFT code, at the one k-point (¼, ¼, ¼) and at the film's own fixed lattice. r²SCAN found the structures, with the middle of a smooth cutoff at 330 eV in the searches and then at 540 eV. HSE06, DD-PBE0 and HISS are single points at those structures, at 510 eV. DD-PBE0 has 1/ε∞ = 0.248 of exact exchange, by the film's calculated ε∞, and HISS is a double range-separated hybrid. An even number of electrons was relaxed without spin, and then tested for a lower magnetic state in r²SCAN, but in the hybrids only at saddles with a narrow gap. \"HSE06, relaxed\" is no single point, but has each structure converged again in HSE06. At each charge DFT relaxed starting structures about the site, and for a full shell that stayed there a learned potential proposed more. The lowest form at the site was taken, which needn't be the lowest in the cell. Where hops were searched, it then settled, step by step, into any lower minimum that it reaches with its electrons kept, either over less than 0.2 eV or, if that minimum is no hop away, by a way no higher than its lowest hop. Values are for the settled form unless they say otherwise. H was searched throughout one sphere, of radius 3.5 Å about an O, so its forms lie at different places. At +1 it's a hydroxyl. At −1 it was searched as H⁻ on metal, and separately as a hydroxyl beside two electrons that metals trap within 4.2 Å of the H, and a level takes the lower of those in each method unless it says otherwise. That second search mostly began by drawing two metals together as the O between them made way, or by making room for a lone pair on any Sn, Sb or Ge. It had no learned potential, hops or settling, so how fast its form arises is unknown, and charge 0 wasn't started from it. A hop moves an O or H by over 1.5 Å to another site, or changes what an H is bonded to. It keeps any trapped electrons at every minimum and saddle on its way, and in r²SCAN has a barrier back of at least 0.15 eV. Its barrier is r²SCAN's highest saddle over the start, with no zero-point energy or correction for images. Where it has several, those within 0.1 eV of that one were tested too, and some lower ones, as where its prefactor is large. Its rate adds the waiting time over any of them that lengthens the wait by a quarter or more in some method. An untested one may still be the slowest. A rate is along that one way, and counts no time in any minimum but the start. A hop's end may fall further. A single hop may be undone, so these aren't the activation energies of diffusion. Climbing-image nudged elastic bands (NEBs) ran towards the likeliest neighbouring minima. A saddle was sought at each hump, and any that converged was relaxed down both sides, until saddles, or NEBs with no hump, joined the two ends, or a few rounds had run. The lowest hops found are given, with each sort of end in turn. Rates are from harmonic transition-state theory with quantum modes and no thermal expansion, times Skodje and Truhlar's tunnelling factor for a parabolic barrier. A prefactor is one saddle's rate divided by exp(−barrier/kT), so it includes the zero-point energy, which the barrier leaves out. Every method's rate has r²SCAN's prefactor, in which any other mode within 15 cm⁻¹ of zero counts as 15. The modes are the whole cell's, at the lower cutoff. Structures and charges are r²SCAN's. A metal counts as bonded to O and to H within 2.65 and 2.45 Å for In and 2.95 and 2.7 Å for Y. A bond to O is broken or made if it passes that by 0.15 Å on both sides. Coordinates are in Å from the O, the vacant site, the H or the middle of two H.", "film's_making": "The film is modelled by 6 cubic and periodic cells of 150 atoms, with no surface and no hydrogen of their own. They're fully oxidised (In at +3, Y at +3), so no cation dopes them, and they have no carriers. A learned potential cooled each from a melt, at 30 K/ps from 1,900 to 700 K, at no pressure. Its cations began mixed at random, and cells so small can't show whether they would separate. 2 more of this film's cells were dropped for beginning to crystallise. r²SCAN relaxed the cells to zero pressure, though a cube keeps a shear stress, mostly of 1 to 2 GPa, and aged them: it put a vacancy (neutral, and +2) or a proton at each O, or a hydride beside each metal atom, relaxed, undid that and relaxed again, and kept forms that were over 0.04 eV lower with no O–O or metal–metal bond. A wider search can still find lower ones. A sputtered or ALD film isn't made so, and its structure may differ.", "known_errors": "A random sample of defects was repeated, across some tens of amorphous oxides of In or Sn with various other cations. At the same structures, 55 r²SCAN barriers differed in VASP by 0.04 eV (root mean square; 5% of their mean). Against the RPA at the same structures, 227 barriers differed by 14% of their mean in r²SCAN, 8% in HSE06, 7% in DD-PBE0 and 18% in HISS (root mean squares). On average r²SCAN's were 7% lower, and HISS's 7% higher. The following tests are of the same methods in amorphous In–Ga–Zn oxides, and not in this film. At 34 sites r²SCAN's search was repeated with twice the effort and another seed. Of their 50 lowest barriers, 37 stayed within 0.05 eV. The rest moved by a median of 24%, and three several-fold, mostly as the defect began in another form. At the full cutoff and with opposite finite differences, 12 hops' r²SCAN prefactors moved by 0.08 of a decade (root mean square; 20%), but the harmonic approximation itself wasn't tested. Converged again in cells eight times as large, in r²SCAN at the lower cutoff, 61 barriers moved by 0.10 eV (root mean square; 12% of their mean), and most where the defect rearranges the film widely. Nine more had saddles whose filled level lay over r²SCAN's conduction edge or within 0.3 eV of it, and at least four of those ionised. Even with their electrons kept at the defect, the nine fell by 25% on average (17% in HSE06 at those structures), and two by over 75%. ", "lab_check": "Nothing that this method gives for defects in this film has been checked against measurements. Against six measured amorphous oxides with Sn or Mg, HSE06's gaps were on average 31% too narrow, and HISS's and DD-PBE0's 12 and 15% off (root mean squares). What follows is of the same method in oxides of In, Ga and Zn alone. We found no measurement of single hops in a film, or of H⁻'s, so only H⁺'s long-range diffusion was tested. For H⁺ in crystalline In₂O₃, HSE06's diffusivity at 450 °C was 6 times the measured one, within our bar of 30 times, but its activation energy was 44% (0.21 eV) too high, which misses our bar of 25%. In amorphous InGaZnO₄, HSE06's diffusivity (a geometric mean of eight cells) was off from four measured ones by a factor of 12 (from the logarithms' root mean square), within the bar of 30, being about 12 times too low at 100 °C and 19 times too high at 400. Its activation energy was 54% (0.44 eV) over the slope through those four, which misses the bar of 25%, and the other methods' were 46 to 68% over. The search was widened after the first comparison, in which HSE06 had a factor of 14 and 61%. The four are from one study, by way of a later paper's figure, of films rich in H whose ratio we took to be 1:1:1, and don't lie on one line: deuterium's slope up to 200 °C is 0.89 eV, and H's from 300 °C is 1.29. In crystalline ZnO, where we set no bar as measured slopes disagree, HSE06's diffusivity at 300 °C was about 85 times two measured ones, which traps may lower. Models of films' anneals and transistors' drift that were built on like calculations have missed their tests against measurements.", "cell": {"atoms": "In50 Y10 O90", "side_Å": 12.6, "film's_density_g/cm³": 6.63}, "site": "cell 6, site 79, an O that was chosen at random, apart from its cell's others", "charges": [{"charge": "+1", "start": {"hydrogen_is": "a hydroxyl", "hydrogen": [{"nearest_O_Å": 0.994, "next_O_Å": 1.78, "between_those_O_Å": 2.76, "nearest_O's_metals": "In at 2.20 Å (5 O), In at 2.25 Å (6 O), Y at 2.38 Å (7 O), Y at 2.92 Å (8 O)", "Bader_charge_e": 0.6}]}, "search": "17 relaxations at neighbouring places, 40 NEBs and 49 saddles", "hops": [{"hop": "the proton moves to another O", "saddles_on_the_way": 1, "H_moves_Å": [1.91], "film's_change": {"furthest_move": "O by 0.45 Å"}, "saddle": {"its_unstable_mode_moves_most": "H", "hydrogen": [{"nearest_O_Å": 1.181, "next_O_Å": 1.28, "between_those_O_Å": 2.42, "nearest_O's_metals": "In at 2.14 Å (6 O), In at 2.15 Å (5 O), In at 2.22 Å (6 O), In at 2.63 Å (6 O)", "Bader_charge_e": 0.6}], "atoms_within_3.5_Å_of_the_moving_H_xyz": "H 0.00 0.00 0.00; O -0.93 -0.72 0.05; O 1.14 0.50 0.31; In 0.47 -1.17 1.71; O -1.17 1.37 -1.67; In -0.97 -0.92 -2.08; Y 0.63 2.54 -0.72; O 1.11 -1.11 -2.41; In -2.89 0.17 0.14; O 0.75 -2.91 0.39; O 0.25 0.43 3.05; O -2.16 1.91 1.24; In 3.02 0.46 -0.73; O 2.14 1.61 -2.20; O 1.01 2.92 1.58", "imaginary_wavenumber_cm⁻¹": 927}, "end": {"hydrogen_is": "a hydroxyl", "hydrogen": [{"nearest_O_Å": 0.98, "next_O_Å": 1.99, "between_those_O_Å": 2.64, "nearest_O's_metals": "In at 2.18 Å (5 O), In at 2.20 Å (6 O), In at 2.21 Å (6 O)", "Bader_charge_e": 0.6}]}, "end_over_the_start_eV": {"r²SCAN": 0.52, "HSE06": 0.49, "DD-PBE0": 0.49, "HISS": 0.46, "HSE06, relaxed": 0.5}, "barrier_eV": {"r²SCAN": 0.68, "HSE06": 0.72, "DD-PBE0": 0.73, "HISS": 0.8, "HSE06, relaxed": 0.72}, "barrier's_range_across_methods": {"eV": 0.12, "percent_of_their_mean": 16}, "zero-point_change_eV": -0.14, "rates": {"100 °C": {"prefactor_THz": 670.0, "log10_of_the_rate_per_second": {"r²SCAN": 5.7, "HSE06": 5.1, "DD-PBE0": 5.0, "HISS": 4.1, "HSE06, relaxed": 5.1}, "range_in_decades": 1.6, "H's_rate_over_D's": 2.8}, "250 °C": {"prefactor_THz": 240.0, "log10_of_the_rate_per_second": {"r²SCAN": 7.8, "HSE06": 7.4, "DD-PBE0": 7.4, "HISS": 6.7, "HSE06, relaxed": 7.4}, "range_in_decades": 1.1, "H's_rate_over_D's": 2.2}, "400 °C": {"prefactor_THz": 140.0, "log10_of_the_rate_per_second": {"r²SCAN": 9.1, "HSE06": 8.8, "DD-PBE0": 8.7, "HISS": 8.2, "HSE06, relaxed": 8.8}, "range_in_decades": 0.9, "H's_rate_over_D's": 1.9}}}, {"hop": "the proton moves to another O", "saddles_on_the_way": 1, "H_moves_Å": [2.14], "film's_change": {"furthest_move": "O by 0.40 Å"}, "saddle": {"its_unstable_mode_moves_most": "H", "hydrogen": [{"nearest_O_Å": 1.248, "next_O_Å": 1.26, "between_those_O_Å": 2.49, "nearest_O's_metals": "In at 2.29 Å (6 O), Y at 2.34 Å (6 O), Y at 2.46 Å (7 O), In at 2.55 Å (6 O)", "Bader_charge_e": 0.58}], "atoms_within_3.5_Å_of_the_moving_H_xyz": "H 0.00 0.00 0.00; O -0.87 0.44 -0.78; O 1.01 -0.16 0.74; Y 0.90 2.00 -0.10; O -1.29 -1.83 0.72; In -0.95 -1.76 -1.37; In 0.34 -1.74 2.12; O 1.14 -1.84 -1.76; O 2.22 0.90 -1.62; In 2.99 -0.31 -0.13; O -2.19 1.11 1.84; In -3.04 -0.70 0.80; Y -2.59 2.01 -0.49; O 1.13 2.23 2.19; O -0.82 3.30 -0.02", "imaginary_wavenumber_cm⁻¹": 1241}, "end": {"hydrogen_is": "a hydroxyl", "hydrogen": [{"nearest_O_Å": 0.977, "next_O_Å": 1.94, "between_those_O_Å": 2.66, "nearest_O's_metals": "Y at 2.35 Å (6 O), In at 2.42 Å (6 O), Y at 2.44 Å (7 O)", "Bader_charge_e": 0.58}]}, "end_over_the_start_eV": {"r²SCAN": 0.29, "HSE06": 0.26, "DD-PBE0": 0.26, "HISS": 0.21, "HSE06, relaxed": 0.26}, "barrier_eV": {"r²SCAN": 0.77, "HSE06": 0.76, "DD-PBE0": 0.77, "HISS": 0.81, "HSE06, relaxed": 0.77}, "barrier's_range_across_methods": {"eV": 0.04, "percent_of_their_mean": 6}, "zero-point_change_eV": -0.12, "rates": {"100 °C": {"prefactor_THz": 650.0, "log10_of_the_rate_per_second": {"r²SCAN": 4.5, "HSE06": 4.5, "DD-PBE0": 4.5, "HISS": 3.9, "HSE06, relaxed": 4.4}, "range_in_decades": 0.6, "H's_rate_over_D's": 6.7}, "250 °C": {"prefactor_THz": 140.0, "log10_of_the_rate_per_second": {"r²SCAN": 6.8, "HSE06": 6.8, "DD-PBE0": 6.7, "HISS": 6.4, "HSE06, relaxed": 6.7}, "range_in_decades": 0.4, "H's_rate_over_D's": 3.3}, "400 °C": {"prefactor_THz": 68.0, "log10_of_the_rate_per_second": {"r²SCAN": 8.1, "HSE06": 8.1, "DD-PBE0": 8.1, "HISS": 7.8, "HSE06, relaxed": 8.0}, "range_in_decades": 0.3, "H's_rate_over_D's": 2.5}}}, {"hop": "the proton moves to another O", "saddles_on_the_way": 3, "H_moves_Å": [2.27], "film's_change": {"furthest_move": "O by 0.73 Å", "move_over_0.5_Å": "1 O", "bonds_broken": "1 Y–O", "bonds_made": "1 In–O"}, "saddle": {"its_unstable_mode_moves_most": "H", "hydrogen": [{"nearest_O_Å": 1.168, "next_O_Å": 1.3, "between_those_O_Å": 2.4, "nearest_O's_metals": "In at 2.12 Å (5 O), In at 2.23 Å (5 O), Y at 2.38 Å (7 O), Y at 2.64 Å (8 O)", "Bader_charge_e": 0.59}], "atoms_within_3.5_Å_of_the_moving_H_xyz": "H 0.00 0.00 0.00; O 0.57 1.01 -0.13; O -0.31 -1.21 -0.36; In 0.52 -0.15 -2.03; In 1.79 0.27 1.44; O -0.02 0.33 2.45; In -2.45 -1.20 0.00; Y -0.81 2.20 1.41; O -2.58 1.03 0.38; O 2.18 -1.80 1.37; O -1.03 2.91 -1.09; Y 0.80 -3.17 0.26; In -2.43 1.42 -1.84; O -0.62 1.14 -3.18; O 2.31 0.90 -2.39", "imaginary_wavenumber_cm⁻¹": 896}, "end": {"hydrogen_is": "a hydroxyl", "hydrogen": [{"nearest_O_Å": 0.99, "next_O_Å": 1.86, "between_those_O_Å": 2.81, "nearest_O's_metals": "In at 2.27 Å (6 O), In at 2.39 Å (5 O), Y at 2.44 Å (7 O), Y at 2.44 Å (6 O)", "Bader_charge_e": 0.56}]}, "end_over_the_start_eV": {"r²SCAN": 0.72, "HSE06": 0.71, "DD-PBE0": 0.71, "HISS": 0.71, "HSE06, relaxed": 0.71}, "barrier_eV": {"r²SCAN": 0.9, "HSE06": 0.9, "DD-PBE0": 0.91, "HISS": 0.94, "HSE06, relaxed": 0.9}, "barrier's_range_across_methods": {"eV": 0.04, "percent_of_their_mean": 4}, "zero-point_change_eV": -0.11, "other_saddles_that_slow_it": [{"over_r²SCAN's_highest_eV": {"r²SCAN": -0.07, "HSE06": -0.09, "DD-PBE0": -0.09, "HISS": -0.13}, "imaginary_wavenumber_cm⁻¹": 66, "zero-point_change_eV": 0.0, "prefactor_THz": {"100 °C": 6.9, "250 °C": 7.9, "400 °C": 8.5}}], "rates": {"100 °C": {"prefactor_THz": 320.0, "log10_of_the_rate_per_second": {"r²SCAN": 1.6, "HSE06": 1.8, "DD-PBE0": 1.7, "HISS": 1.6, "HSE06, relaxed": 1.7}, "range_in_decades": 0.2, "H's_rate_over_D's": 1.3}, "250 °C": {"prefactor_THz": 140.0, "log10_of_the_rate_per_second": {"r²SCAN": 4.8, "HSE06": 4.9, "DD-PBE0": 4.9, "HISS": 4.8, "HSE06, relaxed": 4.9}, "range_in_decades": 0.1, "H's_rate_over_D's": 1.3}, "400 °C": {"prefactor_THz": 92.0, "log10_of_the_rate_per_second": {"r²SCAN": 6.6, "HSE06": 6.7, "DD-PBE0": 6.7, "HISS": 6.6, "HSE06, relaxed": 6.7}, "range_in_decades": 0.1, "H's_rate_over_D's": 1.2}}, "notes": ["Its rates, and H's over D's (in r²SCAN), count the other saddle given too, while the barrier and the prefactor beside them are those of r²SCAN's highest alone. A height over it is from single points at both saddles, as the search left them, with spin tested only at a narrow gap. Relaxed HSE06 takes HSE06's."]}]}, {"charge": "−1", "start": {"hydrogen_is": "H on metal", "hydrogen": [{"nearest_O_Å": 2.515, "its_metals": "In at 1.72 Å (5 O), Y at 2.19 Å (6 O)", "Bader_charge_e": -0.45}]}, "search": "22 relaxations at neighbouring places, 14 NEBs and 23 saddles", "ionising": "It can give electrons to the conduction band, as it becomes a hydroxyl. In r²SCAN the lowest such way found has its top 1.14 eV over the start. That is only an upper bound, and has no rate, since the band lies well over its true edge at this k-point.", "hops": [{"hop": "from H on metal to a hydroxyl", "saddles_on_the_way": 1, "H_moves_Å": [1.22], "film's_change": {"furthest_move": "O by 0.63 Å", "move_over_0.5_Å": "2 O", "bonds_broken": "2 In–O"}, "saddle": {"its_unstable_mode_moves_most": "H", "hydrogen": [{"nearest_O_Å": 1.342, "next_O_Å": 2.58, "between_those_O_Å": 2.98, "nearest_O's_metals": "In at 2.13 Å (5 O), In at 2.19 Å (6 O), Y at 2.47 Å (6 O)", "its_metals": "In at 1.95 Å (4 O), Y at 2.39 Å (6 O), In at 2.45 Å (6 O)", "Bader_charge_e": 0.03}], "atoms_within_3.5_Å_of_the_moving_H_xyz": "H 0.00 0.00 0.00; O -0.41 1.24 -0.31; In 1.13 -1.57 0.31; Y -2.08 0.19 1.18; In 1.26 1.86 0.97; O 1.29 -0.31 -2.21; In -0.20 1.08 -2.42; O -0.68 1.49 2.28; O 2.56 0.30 1.29; O -2.67 -0.90 -0.77; O -1.40 -1.66 2.47; O 0.71 -3.07 -1.27", "imaginary_wavenumber_cm⁻¹": 1190}, "end": {"hydrogen_is": "a hydroxyl", "hydrogen": [{"nearest_O_Å": 0.994, "next_O_Å": 2.31, "between_those_O_Å": 2.82, "nearest_O's_metals": "In at 2.19 Å (5 O), In at 2.24 Å (6 O), Y at 2.54 Å (6 O)", "Bader_charge_e": 0.49}], "trapped_electrons": {"of_the_highest_filled_level": "In with 4 O has 25% (and gains 0.84 e)"}}, "end_over_the_start_eV": {"r²SCAN": 0.61, "HSE06": 0.51, "DD-PBE0": 0.54, "HISS": 0.74, "HSE06, relaxed": 0.4}, "barrier_eV": {"r²SCAN": 0.98, "HSE06": 1.0, "DD-PBE0": 1.02, "HISS": 1.23, "HSE06, relaxed": 1.0}, "barrier's_range_across_methods": {"eV": 0.25, "percent_of_their_mean": 24}, "zero-point_change_eV": -0.07, "rates": {"100 °C": {"prefactor_THz": 270.0, "log10_of_the_rate_per_second": {"HSE06": 0.9, "DD-PBE0": 0.7, "HISS": -2.2, "HSE06, relaxed": 0.9}, "range_in_decades": 3.1, "H's_rate_over_D's": 3.3}, "250 °C": {"prefactor_THz": 100.0, "log10_of_the_rate_per_second": {"HSE06": 4.4, "DD-PBE0": 4.2, "HISS": 2.2, "HSE06, relaxed": 4.3}, "range_in_decades": 2.2, "H's_rate_over_D's": 2.1}, "400 °C": {"prefactor_THz": 69.0, "log10_of_the_rate_per_second": {"HSE06": 6.3, "DD-PBE0": 6.2, "HISS": 4.6, "HSE06, relaxed": 6.3}, "range_in_decades": 1.7, "H's_rate_over_D's": 1.8}}, "notes": ["At the saddle, in r²SCAN, the highest filled level lies over the conduction edge or within 0.3 eV of it, so in a larger cell the band may take its electrons.", "At the end, in r²SCAN and HSE06, the highest filled level lies over the conduction edge or within 0.3 eV of it, so in a larger cell the band may take its electrons."]}, {"hop": "H moves among the metals", "saddles_on_the_way": 1, "H_moves_Å": [2.69], "film's_change": {"furthest_move": "O by 0.51 Å", "move_over_0.5_Å": "1 O", "bonds_broken": "1 In–O"}, "saddle": {"its_unstable_mode_moves_most": "H", "hydrogen": [{"nearest_O_Å": 2.266, "its_metals": "In at 2.02 Å (5 O), Y at 2.33 Å (7 O)", "Bader_charge_e": -0.53}], "atoms_within_3.5_Å_of_the_moving_H_xyz": "H 0.00 0.00 0.00; In 0.50 1.74 -0.90; O -2.16 0.14 0.68; Y -1.19 -1.93 -0.53; O 2.26 0.58 -0.53; In 2.04 -0.57 1.41; O 1.58 -2.14 0.02; O 0.18 2.48 1.09; O -0.02 0.84 -2.87; In -2.45 1.06 -1.38; Y -1.39 1.27 2.49; In 2.14 -1.25 -1.91; O 0.21 -2.11 -2.42; O -2.30 -0.86 -2.22; O -1.40 2.83 -1.19", "imaginary_wavenumber_cm⁻¹": 384}, "end": {"hydrogen_is": "H on metal", "hydrogen": [{"nearest_O_Å": 2.27, "its_metals": "In at 1.87 Å (5 O), In at 2.11 Å (5 O), Y at 2.32 Å (7 O)", "Bader_charge_e": -0.51}]}, "end_over_the_start_eV": {"r²SCAN": 1.01, "HSE06": 0.97, "DD-PBE0": 0.98, "HISS": 1.01, "HSE06, relaxed": 0.98}, "barrier_eV": {"r²SCAN": 1.18, "HSE06": 1.16, "DD-PBE0": 1.17, "HISS": 1.24, "HSE06, relaxed": 1.17}, "barrier's_range_across_methods": {"eV": 0.08, "percent_of_their_mean": 7}, "zero-point_change_eV": -0.05, "rates": {"100 °C": {"prefactor_THz": 53.0, "log10_of_the_rate_per_second": {"r²SCAN": -2.3, "HSE06": -2.0, "DD-PBE0": -2.0, "HISS": -3.1, "HSE06, relaxed": -2.0}, "range_in_decades": 1.1, "H's_rate_over_D's": 1.9}, "250 °C": {"prefactor_THz": 38.0, "log10_of_the_rate_per_second": {"r²SCAN": 2.2, "HSE06": 2.4, "DD-PBE0": 2.3, "HISS": 1.6, "HSE06, relaxed": 2.3}, "range_in_decades": 0.8, "H's_rate_over_D's": 1.6}, "400 °C": {"prefactor_THz": 33.0, "log10_of_the_rate_per_second": {"r²SCAN": 4.7, "HSE06": 4.8, "DD-PBE0": 4.8, "HISS": 4.2, "HSE06, relaxed": 4.8}, "range_in_decades": 0.6, "H's_rate_over_D's": 1.5}}}]}], "note_on_the_runs": "A run of rough relaxations has up to four, with the time of all and the steps of the longest.", "run_times": ["rough r²SCAN relaxations of a search, in our DFT code, 11 runs (151 atoms): 170 to 1,879 s each on 4 vCPUs (AMD EPYC, AMD EPYC 9755, Intel Xeon).", "rough r²SCAN bands, with their saddles and descents, in our DFT code, 54 runs (151 atoms): 147 to 11,404 s each on 4 vCPUs (AMD EPYC, AMD EPYC 9755, Intel Xeon).", "r²SCAN saddle search and single point, in our DFT code, 6 runs (151 atoms): 214 to 1,043 s each on 8 vCPUs (AMD EPYC, Intel Xeon).", "single points in HSE06, DD-PBE0, HISS, with the search for lower states, in our DFT code, 9 runs (151 atoms): 609 to 1,960 s each on 16 vCPUs (AMD EPYC, Intel Xeon).", "HSE06 saddle search and single point, in our DFT code, 5 runs (151 atoms): 558 to 2,117 s each on 16 vCPUs (AMD EPYC, Intel Xeon).", "r²SCAN relaxation and single point, in our DFT code, 5 runs (151 atoms): 225 to 1,110 s each on 8 vCPUs (AMD EPYC, Intel Xeon).", "HSE06 relaxation and single point, in our DFT code, 5 runs (151 atoms): 332 to 621 s each on 16 vCPUs (AMD EPYC, Intel Xeon).", "the whole cell's rough r²SCAN force constants, by finite differences, in our DFT code, 7 runs (151 atoms): 146 to 216 s each on one H100.", "single points in HSE06, DD-PBE0, HISS, with the search for lower states, in our DFT code (151 atoms): 1,581 s on 32 vCPUs (AMD EPYC).", "the whole cell's rough r²SCAN force constants, by finite differences, in our DFT code (151 atoms): 2,391 s on 16 vCPUs (AMD EPYC).", "single points in r²SCAN, HSE06, DD-PBE0, HISS, with the search for lower states, in our DFT code, 2 runs (151 atoms): 44 to 50 s each on one H100."]}